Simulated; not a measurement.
{"formula": "CeRhTe", "space_group": "F-43m", "property": "orbital make-up of the electronic states", "method": {"name": "r²SCAN, with Löwdin's projections of the states", "program": "our DFT code", "known_error": "In our tests on 61 crystals, our DFT code and VASP agreed within 0.05 eV on a centre and 1 point on a share nine times in ten, but another choice of orbitals often changes a share by 10 to 60% of itself, and typically moves a centre by 0.1 eV, or by 0.3 for an early metal's d and 0.7 for a metal's p."}, "notes": ["Our DFT code projects the states on free atoms' orbitals, made orthogonal by Löwdin's method, and our own script averages over energy, so counts and shares are approximate.", "A shell's centre is the mean energy of the middle 80% of its filled states, over all its element's atoms, and its marks are the means around their 10% and 90% points. Its count includes its share of the bonds, so a formally empty shell has one too.", "Energies are from the valence-band top, and states are counted down to −12 eV, or −17 for Ce 5d, Te 5s and Te 5p. A shell may have gaps between its marks, so its centre is a mean and needn't be a level. Weight in a distant band can pull a mark far out, and the centre too.", "The shares of the highest filled and the lowest empty state are means over any states that are degenerate with them. Those within 0.3 eV can differ, since a flatter band nearby can outweigh that state.", "The rest of the states lies in shells that aren't named, such as most elements' outer s, or in no orbital, as between the atoms. Most metals' empty p shells aren't projected on, so their neighbours' counts and shares take in part of that weight.", "The d shell of Ce is wide enough to take in part of the neighbours' states, so its weight in the filled states can be too high.", "These states are calculated without spin–orbit coupling, which would split Ce 4f and Te 5p.", "The remaining notes are on the crystal's structure and ground state.", "r²SCAN leaves the 4f electron of trivalent Ce at the Fermi level, which can make an insulator a metal. A partly filled 4f shell has several states in r²SCAN, and a calculation can end in one that is up to 0.1 eV per atom above the lowest.", "Beside the open 4f shell of trivalent Ce, Eu or Yb, the gap in r²SCAN usually opens at the 4f levels, and was 4 to 8 times too narrow in our tests on five oxides.", "r²SCAN can choose the wrong magnetic order, or give one to a crystal that really has none."], "structure": {"cell": {"a": 6.669}, "sites": [["Ce", "4a", 0, 0, 0], ["Rh", "4c", 0.25, 0.25, 0.25], ["Te", "4b", 0.5, 0.5, 0.5]], "relaxed_in": "r²SCAN", "starting_structure": "a calculated one from the Alexandria database"}, "values": {"filled_shells": {"Ce 5d": {"electrons_per_atom": 2.3, "centre_eV": -3.02, "lower_mark_eV": null, "upper_mark_eV": -1.2}, "Ce 4f": {"electrons_per_atom": 1.2, "centre_eV": -0.54, "lower_mark_eV": -2.7, "upper_mark_eV": -0.1}, "Rh 4d": {"electrons_per_atom": 8.4, "centre_eV": -2.46, "lower_mark_eV": -4.5, "upper_mark_eV": -1.3}, "Te 5s": {"electrons_per_atom": 1.6, "centre_eV": -12.42, "lower_mark_eV": -12.6, "upper_mark_eV": -10.6}, "Te 5p": {"electrons_per_atom": 4.2, "centre_eV": -4.3, "lower_mark_eV": -5.4, "upper_mark_eV": -1.5}}, "shares_within_0.3_eV_of_the_valence_band_top_percent": {"Ce 4f": 89, "Rh 4d": 4, "Ce 5d": 3, "Te 5p": 1, "the rest": 3}, "shares_within_0.3_eV_of_the_conduction_band_bottom_percent": {"Ce 4f": 63, "Ce 5d": 16, "Rh 4d": 11, "Te 5p": 4, "the rest": 5}, "shares_of_the_highest_filled_state_percent": {"Ce 4f": 92, "Rh 4d": 5, "the rest": 2}, "shares_of_the_lowest_empty_state_percent": {"Ce 5d": 41, "Rh 4d": 26, "Ce 4f": 10, "Te 5p": 9, "Te 5s": 3, "the rest": 12}, "other_spins_edge_below_the_valence_band_top_eV": 0.57, "other_spins_edge_above_the_conduction_band_bottom_eV": 0.01, "top_and_bottom_have_opposite_spins": true}, "ground_state": {"method": "r²SCAN", "program": "our DFT code", "energy_above_hull_meV_per_atom": 49, "magnetic_order": "ferromagnetic"}, "notes_on_the_results": {"notes": ["Part of Ce 5d lies far down, among the s bands, which pull its lower mark down to −7.5 eV, so that isn't given as a value."]}, "run_times": {"this_property": ["Our DFT code, r²SCAN single point with density of states (3 atoms, 8×8×8 k-mesh, 15×15×15 k-mesh for the density of states, spin-polarised): 63 s on 4 vCPUs (Intel Xeon)."]}}